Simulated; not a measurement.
{"formula": "LaPdSbO6", "space_group": "P312", "property": "electronic permittivity and Born charges", "method": {"name": "HSE06 perturbation theory, with the ions held, on the structure from r²SCAN", "program": "dft", "known_error": "In our tests of HSE06 on 19 crystals without moments, the electronic permittivity was typically 2% from the measured one, and at worst 35% too low."}, "notes": ["The indices and the reflectance, at normal incidence, hold well below the gap and above the vibrations, and the polarisability is by Clausius and Mossotti's relation. A single permittivity is a mean over directions, and the single index and the reflectance follow from the mean electronic permittivity. The principal indices are listed lowest first, and the birefringence is their spread.", "Tensors have x along a and y in the plane of a and b, and a Born tensor is that of the atom at its site's listed position, with a row for each direction of the field.", "The structure's stability wasn't tested in HSE06.", "The values leave out spin–orbit coupling.", "The remaining notes are on the crystal's structure and ground state.", "In our tests on compounds of Rh, Ir, Pd, Pt or Au with oxygen or a halogen, the gap in r²SCAN was typically 30 to 50% narrower than HSE06's, which may itself be too wide."], "values": {"electronic_permittivity": 4.56, "refractive_index": 2.14, "principal_refractive_indices": [1.966, 2.216, 2.216], "birefringence": 0.25, "reflectance_below_the_gap": 0.131, "electronic_polarisability_Å3_per_formula_unit": 16.1, "electronic_permittivity_tensor": [[4.91, 0, 0], [0, 4.91, 0], [0, 0, 3.87]], "born_charges_e": [{"site": "La", "mean": 4.77, "tensor": [[4.28, 0, 0], [0, 4.28, 0], [0, 0, 5.74]]}, {"site": "Pd", "mean": 2.9, "tensor": [[3.38, 0, 0], [0, 3.38, 0], [0, 0, 1.93]]}, {"site": "Sb", "mean": 4.61, "tensor": [[5.66, 0, 0], [0, 5.66, 0], [0, 0, 2.51]]}, {"site": "O", "mean": -2.05, "tensor": [[-1.88, 0.49, 0.86], [0.23, -2.56, -0.36], [0.91, -0.26, -1.7]]}]}, "structure": {"cell": {"a": 5.232, "c": 5.237}, "sites": [["La", "1a", 0, 0, 0], ["Pd", "1d", "1/3", "2/3", 0.5], ["Sb", "1f", "2/3", "1/3", 0.5], ["O", "6l", 0.3673, 0.0014, 0.7107]], "relaxed_in": "r²SCAN", "starting_structure": "a calculated one, made by putting other elements into a structure from the Materials Project or the Crystallography Open Database and relaxing it with the learned potential PET-OMat"}, "ground_state": {"method": "r²SCAN", "program": "dft", "energy_above_hull_meV_per_atom": 0, "magnetic_order": "none"}, "run_times": {"this_property": ["HSE06 single point (9 atoms, 4×4×4 k-mesh): 7 s on 16 vCPUs (AMD EPYC).", "HSE06 DFPT permittivity and Born charges with their ground state (9 atoms, 4×4×4 k-mesh, further k-points of its own for the field's response): 30 s on 16 vCPUs (AMD EPYC).", "Together these used 9.9 vCPU-minutes."]}}